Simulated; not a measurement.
{"material": "amorphous Hf₅₇Zr₂₃Ta₁₅Si₅ oxide", "nominal_atomic_percent": {"Hf": 18.54, "O": 67.48, "Si": 1.63, "Ta": 4.88, "Zr": 7.48}, "how_its_cells_were_made": "The learned potential PET-MAD-S 1.6 cooled 6 melts of about 100 atoms (starting temperature 4000 to 4400 K) at 88 to 96 K/ps, with its pressure corrected to DFT's, to 45% of their starting temperature, and then to 300 K in a few ps. VASP, in r²SCAN+rVV10 without spin, then relaxed each glass's atoms and volume at 0 K. Springs kept the hot anions from pairing. So fast a quench leaves more disorder than a real glass has, and the composition may really crystallise or unmix.", "cell": "Number 6 of 6. One cell's values scatter about the glass's.", "atoms_in_the_cell": {"Hf": 19, "O": 69, "Si": 1, "Ta": 6, "Zr": 7}, "structure": {"method": "A learned potential's quench, last relaxed in r²SCAN+rVV10 by our DFT code.", "cubic_cell_side_angstrom": 10.812, "positions_angstrom": {"Hf": [[3.34, 7.59, 4.16], [2.62, 4.38, 6.45], [5.74, 9.34, 1.85], [8.88, 1.98, 5.82], [8.51, 7.27, 8.02], [4.82, 10.5, 4.81], [8.65, 9.59, 5.18], [10.21, 4.74, 3.37], [6.97, 6.56, 3.84], [0.3, 0.11, 2.27], [5.41, 3.3, 1.13], [2.4, 2.82, 2.87], [9.98, 0.06, 8.41], [5.63, 8.04, 6.59], [10.1, 4.4, 8.23], [5.91, 6.5, 0.15], [6.51, 4.96, 6.95], [7.66, 2.16, 9.48], [2.8, 9.9, 7.45]], "O": [[2.65, 6.07, 5.43], [0.9, 2.06, 1.73], [7.37, 6.33, 9.61], [10.35, 1.26, 10.09], [2.59, 0.31, 5.86], [1.42, 4.6, 3.13], [3.0, 5.12, 8.27], [4.75, 1.72, 4.97], [9.44, 1.23, 1.95], [2.09, 6.35, 10.43], [6.41, 3.48, 8.43], [9.1, 3.64, 10.03], [9.14, 2.3, 7.9], [3.2, 6.73, 2.32], [8.84, 0.01, 6.75], [8.73, 7.49, 0.84], [9.73, 8.15, 6.48], [4.43, 7.67, 10.43], [4.51, 2.36, 10.37], [8.5, 5.13, 7.33], [6.94, 4.75, 0.9], [1.99, 10.5, 1.15], [4.58, 4.89, 10.81], [10.41, 6.49, 4.34], [8.61, 5.81, 2.65], [9.53, 3.39, 4.58], [8.3, 0.71, 4.3], [3.53, 10.68, 9.27], [4.98, 10.47, 0.44], [6.97, 8.72, 8.05], [6.09, 7.26, 2.09], [7.71, 10.1, 1.67], [3.82, 1.77, 1.84], [5.19, 6.31, 7.68], [9.88, 6.09, 9.26], [6.9, 2.61, 6.02], [4.73, 4.07, 6.1], [10.22, 9.43, 1.15], [6.54, 9.53, 5.33], [6.0, 0.15, 3.1], [6.18, 0.98, 8.75], [5.22, 6.98, 4.72], [0.88, 3.87, 9.46], [2.31, 3.94, 0.93], [6.83, 4.78, 4.79], [2.2, 2.87, 5.08], [3.88, 8.87, 5.74], [0.64, 5.01, 6.8], [0.98, 10.44, 8.08], [9.49, 8.89, 9.15], [4.21, 9.25, 3.21], [10.19, 9.67, 3.73], [10.19, 4.14, 1.33], [1.97, 7.92, 7.61], [4.37, 8.66, 8.15], [1.51, 0.98, 3.72], [2.01, 1.91, 10.27], [6.72, 8.72, 10.71], [3.31, 2.69, 7.79], [4.39, 3.93, 3.05], [7.01, 1.98, 0.66], [0.11, 1.47, 6.02], [8.22, 0.12, 9.84], [7.31, 6.9, 6.21], [0.27, 6.57, 1.72], [1.53, 8.29, 4.63], [8.13, 8.16, 3.79], [4.86, 0.02, 6.95], [6.73, 2.75, 2.99]], "Si": [[1.52, 1.36, 5.31]], "Ta": [[7.64, 1.09, 2.42], [8.63, 9.28, 0.03], [0.2, 2.78, 0.07], [5.6, 3.34, 4.42], [1.94, 5.8, 1.38], [3.26, 0.67, 0.22]], "Zr": [[5.62, 9.89, 9.25], [0.73, 7.14, 5.97], [5.14, 2.01, 7.28], [9.83, 7.84, 2.68], [8.81, 5.44, 0.35], [3.32, 7.0, 8.88], [3.08, 3.67, 9.71]]}}, "density": {"method": "The volume that VASP's r²SCAN+rVV10 gave after the learned potential's quench.", "known_error": "It was 4% from the measured density (root mean square) in 45 oxide glasses and dense films.", "g_per_cm3": 8.21}, "thermal_conductivity": {"method": "Calculated by the harmonic theory of Allen and Feldman, in r²SCAN+rVV10 without spin, by our plane-wave PAW DFT code. That relaxed the cell's atoms again at its volume, to 0.003 eV/Å, and found its force constants by perturbation theory, at 500 eV and Γ. They were interpolated to 4×4×4 wavevectors, with the long-ranged forces of the Born charges. A mode's diffusivity sums its couplings to the others by the heat flux, and we gave that sum's delta function a Gaussian's standard deviation of 1.1 meV, which is four spacings of the lower half of the modes. The modes have Bose–Einstein statistics, and the structure is frozen at every temperature. Anharmonicity, the long free paths of sound waves, any electrons' heat and a film's interfaces are left out.", "known_error": "It usually reads low, and it failed its check on films. For about 55 bulk oxide glasses at room temperature, it gave a median 0.8 of the measured value, and 0.65 to 1.1 for eight in ten. About a quarter of those were measured as diffusivities, which we multiplied by our own heat capacities. For 19 oxide and nitride films the median was 0.8 too, but that range was 0.5 to 1.6, and it predicted the changes between one laboratory's films no better than assuming none. In–Zn and In–Ga–Zn oxides read 0.45 to 0.75, and no oxide of Hf or Zr could be checked. Other temperatures are nearly unchecked, and the cold values can be much lower still, as Si₃N₄'s was at 100 K.", "at_300_k_w_per_m_k": 0.87, "along_x_y_and_z_at_300_k_w_per_m_k": [0.873, 0.824, 0.912], "by_temperature_w_per_m_k": {"100 K": 0.432, "150 K": 0.596, "200 K": 0.718, "250 K": 0.806, "300 K": 0.87, "400 K": 0.95, "500 K": 0.996, "600 K": 1.02}}, "dielectric_response": {"method": "Perturbation theory in r²SCAN+rVV10 by our DFT code, on a shifted 2×2×2 mesh, with the ions' part from the harmonic modes at Γ. One soft mode can dominate that part in a cell.", "known_error": "These weren't themselves checked against measurements. In 356 oxide cells both constants were a median 2% above those of a method in VASP, whose static constant erred by about 25% against measured oxides. That one was 1.6 to 1.8 times too high for five of nine films with much La or Zr, and only 0.4 to 0.6 of the four highest measured constants, those of Nb₂O₅, SrTa₂O₆, LaLuO₃ and a bismuth borate.", "electronic_dielectric_constant": 4.46, "static_dielectric_constant": 21.7, "mean_born_charges_e": {"Hf": 5.12, "O": -2.51, "Si": 3.67, "Ta": 6.04, "Zr": 5.15}}, "run_times": ["r²SCAN+rVV10 relaxation, perturbation theory with a field and Allen–Feldman sums in our DFT code (102 atoms): 906 s on 16 vCPUs (AMD EPYC)."]}